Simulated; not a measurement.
{"formula": "YCu2", "space_group": "Imma", "property": "the elastic constants, and the bulk, shear and Young's moduli", "method": {"name": "small strains, starting from the crystal as relaxed in MS2", "program": "VASP 6.6.1", "run_in": "MS2", "as_run": ["VASP strained the relaxed crystal, in MS2."], "in_general": "The cell is strained slightly along each independent direction, its atoms are relaxed, and the elastic constants are read from the stresses, in the ground state's own method and magnetic order. The moduli are Hill's means for a dense polycrystal at 0 K. They say how a perfect crystal gives at first, and nothing of when it yields or breaks. Our DFT code, VASP or ABINIT gives the forces and stresses, and our own scripts fit the constants to them. Outside our DFT code they also relax the atoms, and they correct VASP's stress for its cutoff."}, "notes": ["VASP strained the relaxed crystal, in MS2."], "values": {"bulk_modulus_in_GPa": 90, "shear_modulus_in_GPa": 22, "Young's_modulus_in_GPa": 62}, "structure": {"cell": {"a": 4.252, "b": 6.814, "c": 7.22}, "sites": [["Y", "4e", 0, 0.25, 0.0455], ["Cu", "8h", 0, 0.0554, 0.6648]], "relaxed_in": "MS2", "starting_structure": "a measured one from the Crystallography Open Database"}, "notes_on_the_results": {"notes": ["Elastic constants in GPa (atoms relaxed under strains of about 2%, x along a and y in the plane of a and b): C₁₁ = 139, C₁₂ = 62.3, C₁₃ = 93.8, C₂₂ = 117, C₂₃ = 61.5, C₃₃ = 128, C₄₄ = 15.8, C₅₅ = 32.5, C₆₆ = 14.8.", "A polycrystal, by Hill's mean: bulk modulus 89.8 GPa, shear modulus 22.2 GPa, Young's modulus 61.6 GPa, Poisson's ratio 0.39."]}, "run_times": {"this_calculation": ["The learned potential PET-OMat, finite-difference Hessian to precondition DFT's relaxation, 6 runs (6 atoms): 7 to 9 s each on 4 vCPUs (Intel Xeon), summing to 50 s.", "VASP, MS2 relaxation in a fixed cell for the elastic constants, 6 runs (6 atoms, 16×16×16 k-mesh): from 28 min (2 steps) to 97 min (3 steps) on 32 vCPUs (AMD EPYC), summing to 4.8 h.", "Together these used 154 vCPU-hours."]}}